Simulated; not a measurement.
{"formula": "TiW", "space_group": "Amm2", "property": "electron–phonon coupling and superconductivity", "method": {"name": "Harmonic phonons and their coupling to the electrons by linear response in PBEsol, with spin–orbit coupling, and then the isotropic Eliashberg equations, with an assumed μ* of 0.13, the conventional value (arXiv:cond-mat/9604124), which we take at the phonons' root mean square energy", "program": "dft", "known_error": "In our tests on 11 heavy superconductors it gave 0.4 to 3.4 times the measured transition temperatures, and typically 0.8 times."}, "notes": ["The mesh of phonons stands for a supercell 13 Å wide. The electrons' smearing of 0.4 eV, with which the phonons were calculated, can hide a weak charge-density wave. For the sums over the Fermi surface, the phonons and their coupling were interpolated onto a much denser mesh.", "Spin fluctuations are left out, and if they are strong here they would lower the transition, or remove it.", "Our own script gets the gap at 0 K, which is Δ and not 2Δ, from the isotropic transition by Mitrović's fit, the coherence length from that gap, and the penetration depth from λ and the plasma energy, as means over directions for a crystal without defects.", "It's in PBEsol since we don't run r²SCAN's linear response with spin–orbit coupling."], "caution": "Some of these results are doubtful; see the notes after them.", "structure": {"cell": {"a": 4.477, "b": 6.385, "c": 8.997}, "sites": [["Ti", "2a", 0, 0, 0], ["Ti", "2b", 0.5, 0, 0.2334], ["Ti", "4d", 0, 0.2336, 0.7402], ["W", "2a", 0, 0, 0.4856], ["W", "2b", 0.5, 0, 0.7443], ["W", "4e", 0.5, 0.2465, 0.4894]], "relaxed_in": "r²SCAN", "starting_structure": "a calculated one from the Open Quantum Materials Database"}, "values": {"electron_phonon_coupling_lambda": 0.6, "lambda_by_the_element_that_moves": {"Ti": 0.31, "W": 0.29}, "three_lowest_branches_share_of_lambda_percent": 16, "most_strongly_coupled_share_of_the_zone_that_gives_half_of_lambda_percent": 47, "superconducting_temperature_K": 3.3, "superconducting_temperature_at_other_mu_star_K": {"0.10": 4.9, "0.16": 2.1}, "superconducting_temperature_anisotropic_K": 3.5, "superconducting_temperature_by_mcmillans_formula_K": 3.7, "superconducting_temperature_by_allen_and_dynes_formula_K": 3.8, "superconducting_gap_meV": 0.51, "gap_spread_percent": 29, "london_penetration_depth_nm": 60, "coherence_length_nm": 78, "sommerfeld_coefficient_with_phonon_enhancement_mJ_per_K2_per_mol_of_formula_units": 8.7, "states_of_both_spins_at_fermi_level_per_eV_per_atom": 1.15, "plasma_energy_eV": 4.2, "root_mean_square_fermi_speed_1e6_m_per_s": 0.3, "coupling_weighted_logarithmic_mean_phonon_energy_meV": 19, "coupling_weighted_root_mean_square_phonon_energy_meV": 22, "lambda_times_mean_square_phonon_energy_meV2": 300, "phonon_energy_below_which_half_of_lambda_lies_meV": 21, "highest_phonon_energy_meV": 36}, "ground_state": {"method": "r²SCAN", "program": "dft", "energy_above_hull_meV_per_atom": 45, "magnetic_order": "none"}, "notes_on_the_results": {"notes": ["The values aren't for the structure given, but for the one to which it relaxes again in PBEsol without spin–orbit coupling, where its volume is 2.3% smaller.", "The anisotropic transition temperature is from equations that let the gap vary over the Fermi surface, and follow the density of states away from the Fermi level. At a quarter of that temperature, the middle 90% of the states at the Fermi level have gaps of 0.46 to 0.62 meV, a spread of 29% of their mean.", "With an eighth of the points on the mesh for the Fermi surface, λ comes out within 1%, and the transition within 0.1 K. The full mesh's density of states is within 3% of the converged one. The phonons' own mesh wasn't refined. The phonons were calculated directly at none of the wavevectors that would double the primitive cell, so an instability there could be missed."]}, "run_times": {"this_property": ["PBEsol single point, 2 runs (8 atoms): 8 s (72 k-points) and 27 s (672 k-points) on 4 vCPUs (Intel Xeon).", "PBEsol relaxation (8 atoms, 288 k-points, 6 steps): 37 s on 4 vCPUs (Intel Xeon).", "PBEsol+SOC DFPT electron–phonon coupling with its ground state, Boltzmann resistivity and Eliashberg equations (8 atoms, 6×6×6 k-mesh, 3×3×3 q-mesh, 18×18×18 fine k- and q-mesh): 83 min on 60 vCPUs (Intel Xeon).", "Together these used 83 vCPU-hours."]}}